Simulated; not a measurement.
{"formula": "RbMgCl3", "space_group": "P6_3/mmc", "property": "lattice thermal conductivity", "of": {"temperature_K": 600}, "method": {"name": "the phonons' Boltzmann equation by relaxation times, with three-phonon and isotope scattering, and wave-like tunnelling between branches, on forces from r²SCAN+rVV10", "program": "The DFT code and phono3py 4.13, with our own scripts for the force constants", "known_error": "In our tests near 300 K, some in PBEsol, crystals that were too anharmonic for this method or had imaginary modes came out at 0.3 to 4 times the measured value."}, "notes": ["The crystal is taken as perfectly ordered, and any mixing of its elements on one kind of site, as in a solid solution, would usually lower the conductivity, and greatly if their masses differ widely.", "An element's sites are numbered in the order in which the structure lists them.", "The remaining notes are on the crystal's structure and ground state.", "The gap of a halide in r²SCAN+rVV10 is typically 25 to 35% too narrow, by our tests."], "caution": "Some of these results are doubtful; see the notes after them.", "values": {"conductivity_W_per_m_K": null}, "structure": {"cell": {"a": 7.036, "c": 11.773}, "sites": [["Rb", "2a", 0, 0, 0], ["Rb", "2c", "1/3", "2/3", 0.25], ["Mg", "4f", "1/3", "2/3", 0.6184], ["Cl", "6g", 0.5, 0, 0], ["Cl", "6h", 0.8274, 0.6548, 0.25]], "relaxed_in": "r²SCAN+rVV10", "starting_structure": "a calculated one from the Materials Project"}, "ground_state": {"method": "r²SCAN+rVV10", "program": "dft", "energy_above_hull_meV_per_atom": 0, "magnetic_order": "none"}, "notes_on_the_results": {"notes": ["The conductivity isn't settled, since the fitted force constants give imaginary phonons, among them one of 6i cm⁻¹ at Γ, with 80% of its kinetic energy on Cl (69% on Cl1 and 11% on Cl2) and 15% on Rb (15% on Rb1), which may be the fit's error or a real instability.", "With the imaginary modes simply left out, phono3py gives 0.61 W/(m K) at 600 K, as a mean over directions, with principal values from 0.51 to 0.82. That is by relaxation times and tunnelling, and without four-phonon scattering. It may be far off, and counts as no value. In our test in DFT, five real crystals with modes of up to 110i cm⁻¹ came out at 0.3 to 1.9 times their measured conductivities.", "In its harmonic spectrum, by frozen waves, a mode at Γ or on the zone's boundary is too soft, beside the calculation's noise, to be sure of its frequency or that it's real."]}, "run_times": {"this_property": ["Drawing of randomly displaced supercells: 2 s on 4 vCPUs (AMD EPYC).", "r²SCAN+rVV10 single point, 52 runs: from 6 s (60 atoms, 2 k-points) to 21 s (100 atoms, 4 k-points) on 16 vCPUs (AMD EPYC), summing to 9.2 min.", "r²SCAN+rVV10 single point, 2 runs (60 atoms, 1 k-point): 14 s each on 4 vCPUs (AMD EPYC).", "r²SCAN DFPT permittivity and Born charges with their ground state (20 atoms, 32 k-points, further k-points of its own for the field's response): 19 s on 16 vCPUs (AMD EPYC).", "phono3py, harmonic phonons, after a fit of force constants to given forces (20 atoms, 405 q-points): 59 s on 16 vCPUs (AMD EPYC).", "phono3py, phonon Boltzmann transport by relaxation times with three-phonon scattering, after a fit of force constants to given forces (20 atoms, 405 q-points): 2.4 min on 16 vCPUs (AMD EPYC).", "Together these used 3.5 vCPU-hours."]}}